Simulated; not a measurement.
{"formula": "NiRhIr2", "space_group": "Pmm2", "property": "magnetic ordering temperature, exchange couplings and magnons", "method": {"name": "r²SCAN linear response, with a classical Monte Carlo", "program": "The DFT code and UppASD 6.0.2"}, "notes": ["The spins are turned slightly, with all the electrons free to relax, and the energy is mapped on E = −Σ J e·e over pairs of unit vectors, so a positive J favours parallel spins.", "The model leaves out anisotropy, which can hold a collinear order against a small gain.", "The Curie–Weiss temperature is much rougher than an ordering temperature, and can have the wrong sign where couplings compete.", "A coupling's neighbours are the number of such pairs that an atom of its first site has, on average.", "An element's sites are numbered as they come in the structure.", "The values leave out spin–orbit coupling."], "caution": "Some of these results are doubtful; see the notes after them.", "structure": {"cell": {"a": 2.69, "b": 3.732, "c": 5.283}, "sites": [["Ni", "1a", 0, 0, 0], ["Rh", "1d", 0.5, 0.5, 0.2446], ["Ir", "1a", 0, 0, 0.5045], ["Ir", "1d", 0.5, 0.5, 0.756]], "relaxed_in": "r²SCAN", "starting_structure": "a calculated one from the Alexandria database"}, "values": {"neel_temperature_K": null, "mean_field_temperature_K": null, "curie_weiss_temperature_K": 65, "model_keeps_the_order": false, "magnon_bandwidth_meV": null, "mean_spins_with_what_they_induce_μB": {"Ni": 0.65}, "chief_couplings": [{"pair": "Ni–Ni", "distance_Å": 2.69, "neighbours": 2, "spins": "opposed", "J_meV": 3.05}, {"pair": "Ni–Ni", "distance_Å": 3.73, "neighbours": 2, "spins": "parallel", "J_meV": -0.15}, {"pair": "Ni–Ni", "distance_Å": 4.6, "neighbours": 4, "spins": "opposed", "J_meV": 0.32}, {"pair": "Ni–Ni", "distance_Å": 5.28, "neighbours": 2, "spins": "parallel", "J_meV": 1.22}, {"pair": "Ni–Ni", "distance_Å": 5.38, "neighbours": 2, "spins": "parallel", "J_meV": 1.28}, {"pair": "Ni–Ni", "distance_Å": 5.93, "neighbours": 4, "spins": "opposed", "J_meV": 0.63}, {"pair": "Ni–Ni", "distance_Å": 6.47, "neighbours": 4, "spins": "parallel", "J_meV": 0.77}, {"pair": "Ni–Ni", "distance_Å": 10.61, "neighbours": 8, "spins": "parallel", "J_meV": 0.64}]}, "ground_state": {"method": "r²SCAN", "program": "dft", "energy_above_hull_meV_per_atom": 28, "magnetic_order": "antiferromagnetic", "kind_of_order_is_decided_in_this_method": false}, "notes_on_the_results": {"notes": ["In this calculation it is a metal. The moment on Ir1 (0.18 μB) counts as induced, and not as a spin. Induced moments are by Hirshfeld's partitioning.", "All of one atom's couplings add up to: Ni +9.68 meV. In such a sum each counts as positive where it favours this order. The model fades them out between 12 and 24 Å, and each sum is of the faded ones, though the chief couplings are given whole. Couplings that aren't listed change these sums markedly. In the model, parallel spins lie 3.6 meV per spin below this order, with the structure held.", "Cooled in UppASD, the model ends in another collinear order, 3.6 meV per spin below this order. That gain is 42.7% of the cooled state's energy. In that state the Ni–Ni pairs at 2.69 Å that are opposed in this order have a mean cosine of +1.00, and the Ni–Ni pairs at 9.53 Å that are opposed in this order have a mean cosine of +1.00.", "In a classical Monte Carlo (UppASD) the cooled state orders at 50 K, against 65 K in mean field. Since that state isn't the collinear order that was calculated, neither of its temperatures is given as a value. Couplings from small turns may not hold so far from the calculated order, so they suggest only that turning some spins would lower it. Moments this small change their size as they turn, which the model leaves out, so the temperatures may be wrong by a factor of two or more.", "The response is on a k-mesh of 1,024 points, with a smearing of 0.1 eV.", "A metal's distant couplings converge slowly. In our test on 142 metals of up to 16 atoms, by the force theorem, a k-mesh 1.5 times as fine, with the couplings faded out by 36 Å, changed the mean-field temperature by a median 1%. It changed those stiffnesses and magnon speeds that we would give as values by a median 3%, and one in ten by over 14%, and it reversed the order's stability against small turns in 9 of the metals.", "The remaining notes are on the crystal's structure and ground state.", "The magnetic order is undecided, since the lowest states are too close to rank with confidence. DFT often gives a metal weak moments that the real one lacks, so this one's may not be real."]}, "run_times": {"this_property": ["r²SCAN single point (8 atoms, 175 k-points, spin-polarised, light settings): 20 s on 4 vCPUs (Intel Xeon).", "r²SCAN single point with exchange couplings (8 atoms, 1,024 k-points, spin-polarised): 18 min on 16 vCPUs (Intel Xeon).", "UppASD, classical Heisenberg Monte Carlo temperature scan with the model's ground state (2 spins and 1,088 couplings per cell, supercells of some thousands of spins): 8.4 min on 2 vCPUs (AMD EPYC).", "Together these used 5.2 vCPU-hours."]}}